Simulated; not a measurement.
{"material": "amorphous Ti₀.₇La₀.₃O₁.₈₅ on GaN", "family": "amorphous insulators on GaN and silicon carbide", "design": {"channel": "GaN", "host": "Ti", "guest": "La", "share": 0.3, "nitrogen": 0}, "what": "one periodic stack of amorphous Ti₀.₇La₀.₃O₁.₈₅ and GaN(0001), with two interfaces", "formula": "Ga120La12Ti28H18N120O83", "method": "Quenched from the melt with the learned potential PET-MAD, and partly relaxed in r²SCAN with the channel's inner planes held. The barriers use this stack's line-up, HSE06 edges for the channel, and dielectric-dependent PBE0 edges for the vibrating glass. The channel is two mirrored halves, whose backs are capped with hydrogen and face each other across a gap.", "check_against_measurements": {"summary": "Barriers for holes were compared with 18 photoemission values from three groups, mostly of simple oxides on GaN. A change of insulator within one group's values was 0.63 eV off, against 1.03 eV for predicting no change, but among the metal oxides alone it was hardly better than predicting no change. Barriers for electrons failed the same check (1.6 eV off, no better than no change), and oxynitrides, the interface's own dipole and the other properties are unchecked.", "properties": {"barrier for holes": {"bar": "missed, with an error in a change of 0.63 eV, where 0.5 was allowed and predicting no change gives 1.03", "least_change_taken_as_resolved": "0.65 eV"}}, "failed": {"barrier for electrons": "an error in a change of 1.63 eV, against a bar of 0.50 and 1.60 for predicting no change"}}, "known_limit": "Against 12 measured cases on GaN and SiC, ten of this method's conduction edges were within about 0.8 eV, as often high as low. MgO's was about 3 eV too low, and that of an oxide of Al and Ti 1.5 eV too high. So a change in the barrier for electrons between insulators was no better than predicting none.", "caveats": ["By our own rule, a cell is partly crystallised if its cations' strongest Bragg peak is over half a perfect crystal's. Glassy ones have 0.15 to 0.4 of it, and some lie between.", "The hybrid's gaps of these glasses can miss those of real films by about 2 eV either way. Silica's is 9.9 eV against a measured 8.9 (Afanas'ev and Stesmans, 2000), and MgO's barriers on GaN are 2.3 eV for holes and 0.1 for electrons, against a measured 1.2 and 2.8 (Supardan and colleagues, 2019)."], "against_photoemission": "This very pair wasn't compared. In the check's TiO₂ on GaN, the insulator's conduction edge over the channel's valence edge is 0.53 eV above one group's measured value, and the barrier for holes is 0.34 eV above one group's measured value. This design may miss by another amount.", "quench_ps": 13.8, "partly_crystallised": false, "strongest_bragg_peak_of_the_cations": 0.242, "barriers_ev": {"electrons": 0.883, "holes": 0.936}, "r2scan_gap_at_one_k_point_ev": 2.325, "largest_force_left_ev_angstrom": 0.11, "structure_from_learned_potential": {"lattice_angstrom": [[9.567, 5.524, 0.0], [-9.567, 5.524, 0.0], [0.0, 0.0, 46.945]], "sites_fractional": [["Ga", 0.9991, 0.4993, 0.5969], ["Ga", 0.178, 0.8399, 0.5999], ["Ga", 0.0049, 0.0051, 0.5984], ["Ga", 0.1685, 0.3358, 0.5962], ["Ga", 0.3355, 0.6676, 0.5975], ["Ga", 0.3381, 0.1718, 0.5972], ["Ga", 0.5007, 0.5003, 0.5983], ["Ga", 0.6695, 0.8361, 0.5976], ["Ga", 0.5045, 0.0023, 0.5972], ["Ga", 0.6657, 0.3339, 0.5972], ["Ga", 0.8361, 0.6654, 0.5982], ["Ga", 0.8378, 0.1709, 0.5966], ["N", 0.1674, 0.669, 0.5852], ["N", 0.339, 0.0048, 0.5839], ["N", 0.17, 0.1688, 0.5839], ["N", 0.3353, 0.5014, 0.5833], ["N", 0.5022, 0.8343, 0.584], ["N", 0.503, 0.3374, 0.5832], ["N", 0.6699, 0.6687, 0.5853], ["N", 0.8372, 0.0019, 0.5838], ["N", 0.6699, 0.1694, 0.584], ["N", 0.8327, 0.5004, 0.5833], ["N", 0.0059, 0.8358, 0.5866], ["N", 0.0025, 0.3357, 0.5831], ["Ga", 0.1668, 0.6672, 0.5429], ["Ga", 0.3339, 0.0005, 0.5425], ["Ga", 0.1671, 0.1668, 0.5423], ["Ga", 0.3339, 0.5002, 0.5422], ["Ga", 0.5003, 0.8333, 0.5424], ["Ga", 0.5004, 0.3341, 0.5422], ["Ga", 0.6669, 0.6666, 0.5429], ["Ga", 0.834, 0.0001, 0.5424], ["Ga", 0.667, 0.1672, 0.5423], ["Ga", 0.8329, 0.5, 0.5421], ["Ga", 0.0012, 0.8337, 0.5434], ["Ga", 0.0003, 0.3337, 0.5418], ["N", 0.0, 0.5, 0.5287], ["N", 0.1667, 0.8333, 0.5287], ["N", 0.0, 0.0, 0.5287], ["N", 0.1667, 0.3333, 0.5287], ["N", 0.3333, 0.6667, 0.5287], ["N", 0.3333, 0.1667, 0.5287], ["N", 0.5, 0.5, 0.5287], ["N", 0.6667, 0.8333, 0.5287], ["N", 0.5, 0.0, 0.5287], ["N", 0.6667, 0.3333, 0.5287], ["N", 0.8333, 0.6667, 0.5287], ["N", 0.8333, 0.1667, 0.5287], ["Ga", 0.0, 0.5, 0.487], ["Ga", 0.1667, 0.8333, 0.487], ["Ga", 0.0, 0.0, 0.487], ["Ga", 0.1667, 0.3333, 0.487], ["Ga", 0.3333, 0.6667, 0.487], ["Ga", 0.3333, 0.1667, 0.487], ["Ga", 0.5, 0.5, 0.487], ["Ga", 0.6667, 0.8333, 0.487], ["Ga", 0.5, 0.0, 0.487], ["Ga", 0.6667, 0.3333, 0.487], ["Ga", 0.8333, 0.6667, 0.487], ["Ga", 0.8333, 0.1667, 0.487], ["N", 0.1667, 0.6667, 0.4734], ["N", 0.3333, 1.0, 0.4734], ["N", 0.1667, 0.1667, 0.4734], ["N", 0.3333, 0.5, 0.4734], ["N", 0.5, 0.8333, 0.4734], ["N", 0.5, 0.3333, 0.4734], ["N", 0.6667, 0.6667, 0.4734], ["N", 0.8333, 1.0, 0.4734], ["N", 0.6667, 0.1667, 0.4734], ["N", 0.8333, 0.5, 0.4734], ["N", 0.0, 0.8333, 0.4734], ["N", 1.0, 0.3333, 0.4734], ["Ga", 0.1667, 0.6667, 0.4317], ["Ga", 0.3333, 1.0, 0.4317], ["Ga", 0.1667, 0.1667, 0.4317], ["Ga", 0.3333, 0.5, 0.4317], ["Ga", 0.5, 0.8333, 0.4317], ["Ga", 0.5, 0.3333, 0.4317], ["Ga", 0.6667, 0.6667, 0.4317], ["Ga", 0.8333, 1.0, 0.4317], ["Ga", 0.6667, 0.1667, 0.4317], ["Ga", 0.8333, 0.5, 0.4317], ["Ga", 0.0, 0.8333, 0.4317], ["Ga", 1.0, 0.3333, 0.4317], ["N", 0.0, 0.5, 0.4181], ["N", 0.1667, 0.8333, 0.4181], ["N", 0.0, 0.0, 0.4181], ["N", 0.1667, 0.3333, 0.4181], ["N", 0.3333, 0.6667, 0.4181], ["N", 0.3333, 0.1667, 0.4181], ["N", 0.5, 0.5, 0.4181], ["N", 0.6667, 0.8333, 0.4181], ["N", 0.5, 0.0, 0.4181], ["N", 0.6667, 0.3333, 0.4181], ["N", 0.8333, 0.6667, 0.4181], ["N", 0.8333, 0.1667, 0.4181], ["Ga", 0.0, 0.5, 0.3764], ["Ga", 0.1667, 0.8333, 0.3764], ["Ga", 0.0, 0.0, 0.3764], ["Ga", 0.1667, 0.3333, 0.3764], ["Ga", 0.3333, 0.6667, 0.3764], ["Ga", 0.3333, 0.1667, 0.3764], ["Ga", 0.5, 0.5, 0.3764], ["Ga", 0.6667, 0.8333, 0.3764], ["Ga", 0.5, 0.0, 0.3764], ["Ga", 0.6667, 0.3333, 0.3764], ["Ga", 0.8333, 0.6667, 0.3764], ["Ga", 0.8333, 0.1667, 0.3764], ["N", 0.1667, 0.6667, 0.3627], ["N", 0.3333, 1.0, 0.3627], ["N", 0.1667, 0.1667, 0.3627], ["N", 0.3333, 0.5, 0.3627], ["N", 0.5, 0.8333, 0.3627], ["N", 0.5, 0.3333, 0.3627], ["N", 0.6667, 0.6667, 0.3627], ["N", 0.8333, 1.0, 0.3627], ["N", 0.6667, 0.1667, 0.3627], ["N", 0.8333, 0.5, 0.3627], ["N", 0.0, 0.8333, 0.3627], ["N", 1.0, 0.3333, 0.3627], ["H", 0.3333, 1.0, 0.341], ["H", 0.1667, 0.1667, 0.341], ["H", 0.3333, 0.5, 0.341], ["H", 0.5, 0.8333, 0.341], ["H", 0.6667, 0.6667, 0.341], ["H", 0.6667, 0.1667, 0.341], ["H", 0.8333, 0.5, 0.341], ["H", 0.0, 0.8333, 0.341], ["H", 1.0, 0.3333, 0.341], ["Ga", 0.9997, 0.4961, 0.0007], ["Ga", 0.1655, 0.8295, 0.0003], ["Ga", 0.9984, 0.9969, 0.998], ["Ga", 0.1671, 0.3356, 0.998], ["Ga", 0.3397, 0.6684, 0.0016], ["Ga", 0.3351, 0.162, 1.0], ["Ga", 0.4934, 0.4928, 0.9984], ["Ga", 0.6675, 0.8328, 0.0004], ["Ga", 0.5007, 0.9977, 0.0008], ["Ga", 0.6632, 0.3279, 0.0012], ["Ga", 0.8305, 0.6629, 0.9997], ["Ga", 0.8346, 0.1629, 0.9989], ["N", 0.1669, 0.6634, 0.0131], ["N", 0.3321, 0.9948, 0.0143], ["N", 0.1662, 0.1654, 0.0114], ["N", 0.3318, 0.498, 0.0139], ["N", 0.5037, 0.8342, 0.0149], ["N", 0.4982, 0.3295, 0.0138], ["N", 0.6636, 0.6622, 0.0123], ["N", 0.8352, 0.9978, 0.0137], ["N", 0.6687, 0.1638, 0.0133], ["N", 0.833, 0.4979, 0.0136], ["N", 0.998, 0.8302, 0.0125], ["N", 0.9988, 0.3301, 0.0131], ["Ga", 0.1669, 0.6664, 0.0553], ["Ga", 0.3334, 0.9996, 0.0555], ["Ga", 0.1664, 0.1667, 0.0542], ["Ga", 0.3331, 0.4992, 0.0552], ["Ga", 0.5009, 0.8337, 0.0559], ["Ga", 0.4995, 0.3331, 0.0553], ["Ga", 0.6658, 0.6658, 0.0547], ["Ga", 0.8339, 0.9999, 0.0551], ["Ga", 0.6674, 0.1661, 0.0552], ["Ga", 0.8335, 0.5, 0.0554], ["Ga", 0.9997, 0.8334, 0.0549], ["Ga", 0.0001, 0.3325, 0.055], ["N", 0.0, 0.5, 0.069], ["N", 0.1667, 0.8333, 0.069], ["N", 0.0, 0.0, 0.069], ["N", 0.1667, 0.3333, 0.069], ["N", 0.3333, 0.6667, 0.069], ["N", 0.3333, 0.1667, 0.069], ["N", 0.5, 0.5, 0.069], ["N", 0.6667, 0.8333, 0.069], ["N", 0.5, 0.0, 0.069], ["N", 0.6667, 0.3333, 0.069], ["N", 0.8333, 0.6667, 0.069], ["N", 0.8333, 0.1667, 0.069], ["Ga", 0.0, 0.5, 0.1106], ["Ga", 0.1667, 0.8333, 0.1106], ["Ga", 0.0, 0.0, 0.1106], ["Ga", 0.1667, 0.3333, 0.1106], ["Ga", 0.3333, 0.6667, 0.1106], ["Ga", 0.3333, 0.1667, 0.1106], ["Ga", 0.5, 0.5, 0.1106], ["Ga", 0.6667, 0.8333, 0.1106], ["Ga", 0.5, 0.0, 0.1106], ["Ga", 0.6667, 0.3333, 0.1106], ["Ga", 0.8333, 0.6667, 0.1106], ["Ga", 0.8333, 0.1667, 0.1106], ["N", 0.1667, 0.6667, 0.1243], ["N", 0.3333, 1.0, 0.1243], ["N", 0.1667, 0.1667, 0.1243], ["N", 0.3333, 0.5, 0.1243], ["N", 0.5, 0.8333, 0.1243], ["N", 0.5, 0.3333, 0.1243], ["N", 0.6667, 0.6667, 0.1243], ["N", 0.8333, 1.0, 0.1243], ["N", 0.6667, 0.1667, 0.1243], ["N", 0.8333, 0.5, 0.1243], ["N", 0.0, 0.8333, 0.1243], ["N", 1.0, 0.3333, 0.1243], ["Ga", 0.1667, 0.6667, 0.166], ["Ga", 0.3333, 1.0, 0.166], ["Ga", 0.1667, 0.1667, 0.166], ["Ga", 0.3333, 0.5, 0.166], ["Ga", 0.5, 0.8333, 0.166], ["Ga", 0.5, 0.3333, 0.166], ["Ga", 0.6667, 0.6667, 0.166], ["Ga", 0.8333, 1.0, 0.166], ["Ga", 0.6667, 0.1667, 0.166], ["Ga", 0.8333, 0.5, 0.166], ["Ga", 0.0, 0.8333, 0.166], ["Ga", 1.0, 0.3333, 0.166], ["N", 0.0, 0.5, 0.1796], ["N", 0.1667, 0.8333, 0.1796], ["N", 0.0, 0.0, 0.1796], ["N", 0.1667, 0.3333, 0.1796], ["N", 0.3333, 0.6667, 0.1796], ["N", 0.3333, 0.1667, 0.1796], ["N", 0.5, 0.5, 0.1796], ["N", 0.6667, 0.8333, 0.1796], ["N", 0.5, 0.0, 0.1796], ["N", 0.6667, 0.3333, 0.1796], ["N", 0.8333, 0.6667, 0.1796], ["N", 0.8333, 0.1667, 0.1796], ["Ga", 0.0, 0.5, 0.2213], ["Ga", 0.1667, 0.8333, 0.2213], ["Ga", 0.0, 0.0, 0.2213], ["Ga", 0.1667, 0.3333, 0.2213], ["Ga", 0.3333, 0.6667, 0.2213], ["Ga", 0.3333, 0.1667, 0.2213], ["Ga", 0.5, 0.5, 0.2213], ["Ga", 0.6667, 0.8333, 0.2213], ["Ga", 0.5, 0.0, 0.2213], ["Ga", 0.6667, 0.3333, 0.2213], ["Ga", 0.8333, 0.6667, 0.2213], ["Ga", 0.8333, 0.1667, 0.2213], ["N", 0.1667, 0.6667, 0.2349], ["N", 0.3333, 1.0, 0.2349], ["N", 0.1667, 0.1667, 0.2349], ["N", 0.3333, 0.5, 0.2349], ["N", 0.5, 0.8333, 0.2349], ["N", 0.5, 0.3333, 0.2349], ["N", 0.6667, 0.6667, 0.2349], ["N", 0.8333, 1.0, 0.2349], ["N", 0.6667, 0.1667, 0.2349], ["N", 0.8333, 0.5, 0.2349], ["N", 0.0, 0.8333, 0.2349], ["N", 1.0, 0.3333, 0.2349], ["H", 0.3333, 1.0, 0.2567], ["H", 0.1667, 0.1667, 0.2567], ["H", 0.3333, 0.5, 0.2567], ["H", 0.5, 0.8333, 0.2567], ["H", 0.6667, 0.6667, 0.2567], ["H", 0.6667, 0.1667, 0.2567], ["H", 0.8333, 0.5, 0.2567], ["H", 0.0, 0.8333, 0.2567], ["H", 1.0, 0.3333, 0.2567], ["O", 0.2105, 0.9157, 0.7785], ["O", 0.3325, 0.533, 0.6898], ["La", 0.2991, 0.8044, 0.8676], ["La", 0.2403, 0.341, 0.728], ["O", 0.9776, 0.9791, 0.9579], ["O", 0.7675, 0.2298, 0.6967], ["O", 0.363, 0.853, 0.9172], ["O", 0.7859, 0.8128, 0.9109], ["Ti", 0.7014, 0.0096, 0.6564], ["La", 0.9929, 0.8232, 0.9216], ["O", 0.3376, 0.6509, 0.6363], ["O", 0.9606, 0.7108, 0.7943], ["O", 0.4117, 0.2761, 0.7478], ["O", 0.4562, 0.182, 0.7945], ["O", 0.9885, 0.9525, 0.7931], ["Ti", 0.652, 0.8424, 0.8855], ["O", 0.8259, 0.638, 0.959], ["O", 0.074, 0.7179, 0.7395], ["Ti", 0.6412, 0.66, 0.7704], ["O", 0.4172, 0.1319, 0.8499], ["Ti", 0.5076, 0.8433, 0.9389], ["O", 0.2343, 0.5666, 0.8546], ["Ti", 0.4175, 0.2865, 0.8683], ["O", 0.2253, 0.1976, 0.8678], ["O", 0.6696, 0.8519, 0.9607], ["O", 0.9163, 0.4051, 0.7444], ["Ti", 0.0148, 0.1739, 0.6575], ["O", 0.6895, 0.8609, 0.6372], ["O", 0.7146, 0.3539, 0.7966], ["O", 0.6561, 0.3398, 0.6371], ["O", 0.4073, 0.4326, 0.846], ["O", 0.1387, 0.8328, 0.8343], ["O", 0.814, 0.7677, 0.7528], ["Ti", 0.4864, 0.2704, 0.6638], ["O", 0.5316, 0.0005, 0.6367], ["Ti", 0.578, 0.3535, 0.7714], ["O", 0.3662, 0.1955, 0.6358], ["Ti", 0.9352, 0.0698, 0.7663], ["Ti", 0.3285, 0.4995, 0.6529], ["O", 0.4548, 0.3332, 0.9044], ["Ti", 0.2295, 0.4099, 0.8613], ["O", 0.8495, 0.0294, 0.6783], ["Ti", 0.9804, 0.0864, 0.8668], ["O", 0.2437, 0.8743, 0.6377], ["O", 0.6936, 0.4763, 0.7406], ["O", 0.0087, 0.955, 0.8487], ["La", 0.2216, 0.0771, 0.8192], ["O", 0.3557, 0.823, 0.8138], ["La", 0.1971, 0.5463, 0.9322], ["O", 0.6745, 0.4106, 0.6873], ["O", 0.1025, 0.572, 0.7921], ["O", 0.0707, 0.0068, 0.742], ["La", 0.9141, 0.3143, 0.8113], ["O", 0.9828, 0.0883, 0.9062], ["O", 0.4242, 0.352, 0.6905], ["La", 0.2279, 0.2228, 0.9291], ["La", 0.597, 0.5685, 0.9235], ["La", 0.358, 0.0527, 0.7394], ["O", 0.6196, 0.658, 0.868], ["Ti", 0.1836, 0.7689, 0.8024], ["O", 0.0603, 0.6658, 0.8905], ["Ti", 0.0943, 0.7177, 0.6996], ["O", 0.7929, 0.495, 0.9087], ["O", 0.2234, 0.9972, 0.9132], ["O", 0.5215, 0.84, 0.8612], ["O", 0.6715, 0.9727, 0.9145], ["O", 0.6123, 0.3907, 0.8498], ["La", 0.8565, 0.8255, 0.6724], ["Ti", 0.7699, 0.3654, 0.7185], ["Ti", 0.8265, 0.4867, 0.6551], ["O", 0.0504, 0.2588, 0.8462], ["O", 0.6283, 0.2166, 0.7396], ["Ti", 0.824, 0.4765, 0.9467], ["O", 0.425, 0.0952, 0.6827], ["Ti", 0.9158, 0.7907, 0.8228], ["O", 0.5802, 0.9456, 0.6886], ["O", 0.8354, 0.08, 0.7957], ["O", 0.4928, 0.7071, 0.9127], ["Ti", 0.5824, 0.4959, 0.7102], ["O", 0.846, 0.1672, 0.6362], ["O", 0.6768, 0.3365, 0.9617], ["O", 0.723, 0.7311, 0.8131], ["O", 0.836, 0.6417, 0.8492], ["O", 0.7925, 0.9814, 0.8606], ["O", 0.6508, 0.6596, 0.6934], ["O", 0.9519, 0.4707, 0.6349], ["O", 0.0631, 0.8474, 0.6896], ["Ti", 0.6662, 0.0727, 0.7224], ["O", 0.5671, 0.4885, 0.7931], ["Ti", 0.0763, 0.5562, 0.754], ["O", 0.9895, 0.496, 0.9597], ["Ti", 0.8941, 0.5436, 0.8735], ["O", 0.3693, 0.6938, 0.9627], ["O", 0.4676, 0.4676, 0.9603], ["Ti", 0.3794, 0.93, 0.6634], ["O", 0.1117, 0.2283, 0.6888], ["O", 0.7969, 0.0454, 0.7387], ["O", 0.6722, 0.1391, 0.8292], ["O", 0.9388, 0.5488, 0.6898], ["O", 0.0192, 0.0303, 0.6379], ["La", 0.617, 0.9089, 0.8158], ["Ti", 0.3191, 0.9712, 0.9424], ["O", 0.0699, 0.2453, 0.7669], ["Ti", 0.5856, 0.2339, 0.825], ["O", 0.9043, 0.4187, 0.8535], ["Ti", 0.8313, 0.0025, 0.9383], ["O", 0.2857, 0.7915, 0.692], ["O", 0.8362, 0.6437, 0.6384], ["O", 0.4748, 0.4883, 0.6372], ["O", 0.5668, 0.766, 0.7724], ["O", 0.8477, 0.1408, 0.9598], ["O", 0.2273, 0.4074, 0.8999], ["O", 0.1599, 0.3416, 0.6362], ["O", 0.222, 0.556, 0.7385], ["O", 0.1672, 0.3573, 0.9591], ["La", 0.4522, 0.7289, 0.7204], ["O", 0.4956, 0.9488, 0.7397], ["Ti", 0.62, 0.5608, 0.8387], ["Ti", 0.003, 0.8458, 0.7614], ["O", 0.4882, 0.9857, 0.9613], ["O", 0.5026, 0.5533, 0.7397], ["O", 0.3357, 0.1316, 0.9612], ["O", 0.1655, 0.8311, 0.96]]}, "structure_after_r2scan": {"lattice_angstrom": [[9.567, 5.524, 0.0], [-9.567, 5.524, 0.0], [0.0, 0.0, 46.945]], "sites_fractional": [["Ga", 0.9974, 0.4986, 0.5975], ["Ga", 0.1758, 0.8392, 0.6], ["Ga", 0.0033, 0.0048, 0.5985], ["Ga", 0.1668, 0.3351, 0.5964], ["Ga", 0.3338, 0.6666, 0.5978], ["Ga", 0.3366, 0.1712, 0.5973], ["Ga", 0.4988, 0.4993, 0.5986], ["Ga", 0.668, 0.8356, 0.5977], ["Ga", 0.5025, 0.0014, 0.5972], ["Ga", 0.6641, 0.3334, 0.5975], ["Ga", 0.8343, 0.6645, 0.5981], ["Ga", 0.8357, 0.1701, 0.5969], ["N", 0.1659, 0.6683, 0.5853], ["N", 0.3374, 0.004, 0.5841], ["N", 0.1687, 0.1684, 0.584], ["N", 0.3339, 0.5008, 0.5834], ["N", 0.5006, 0.8335, 0.5841], ["N", 0.5017, 0.3369, 0.5833], ["N", 0.6681, 0.6679, 0.5853], ["N", 0.8357, 0.0017, 0.5838], ["N", 0.6682, 0.1688, 0.5841], ["N", 0.8314, 0.4996, 0.5834], ["N", 0.0042, 0.8354, 0.5865], ["N", 0.0007, 0.3351, 0.5834], ["Ga", 0.1666, 0.6671, 0.5431], ["Ga", 0.3338, 0.0005, 0.5426], ["Ga", 0.1671, 0.1669, 0.5424], ["Ga", 0.3337, 0.5001, 0.5423], ["Ga", 0.5001, 0.8332, 0.5425], ["Ga", 0.5003, 0.3341, 0.5423], ["Ga", 0.6666, 0.6665, 0.543], ["Ga", 0.8338, 0.0002, 0.5425], ["Ga", 0.6668, 0.1672, 0.5424], ["Ga", 0.8328, 0.4998, 0.5423], ["Ga", 0.001, 0.8338, 0.5434], ["Ga", 0.0001, 0.3337, 0.5421], ["N", 0.0, 0.5, 0.5287], ["N", 0.1667, 0.8333, 0.5287], ["N", 0.0, 0.0, 0.5287], ["N", 0.1667, 0.3333, 0.5287], ["N", 0.3333, 0.6667, 0.5287], ["N", 0.3333, 0.1667, 0.5287], ["N", 0.5, 0.5, 0.5287], ["N", 0.6667, 0.8333, 0.5287], ["N", 0.5, 0.0, 0.5287], ["N", 0.6667, 0.3333, 0.5287], ["N", 0.8333, 0.6667, 0.5287], ["N", 0.8333, 0.1667, 0.5287], ["Ga", 0.0, 0.5, 0.487], ["Ga", 0.1667, 0.8333, 0.487], ["Ga", 0.0, 0.0, 0.487], ["Ga", 0.1667, 0.3333, 0.487], ["Ga", 0.3333, 0.6667, 0.487], ["Ga", 0.3333, 0.1667, 0.487], ["Ga", 0.5, 0.5, 0.487], ["Ga", 0.6667, 0.8333, 0.487], ["Ga", 0.5, 0.0, 0.487], ["Ga", 0.6667, 0.3333, 0.487], ["Ga", 0.8333, 0.6667, 0.487], ["Ga", 0.8333, 0.1667, 0.487], ["N", 0.1667, 0.6667, 0.4734], ["N", 0.3333, 1.0, 0.4734], ["N", 0.1667, 0.1667, 0.4734], ["N", 0.3333, 0.5, 0.4734], ["N", 0.5, 0.8333, 0.4734], ["N", 0.5, 0.3333, 0.4734], ["N", 0.6667, 0.6667, 0.4734], ["N", 0.8333, 1.0, 0.4734], ["N", 0.6667, 0.1667, 0.4734], ["N", 0.8333, 0.5, 0.4734], ["N", 0.0, 0.8333, 0.4734], ["N", 1.0, 0.3333, 0.4734], ["Ga", 0.1667, 0.6667, 0.4317], ["Ga", 0.3333, 1.0, 0.4317], ["Ga", 0.1667, 0.1667, 0.4317], ["Ga", 0.3333, 0.5, 0.4317], ["Ga", 0.5, 0.8333, 0.4317], ["Ga", 0.5, 0.3333, 0.4317], ["Ga", 0.6667, 0.6667, 0.4317], ["Ga", 0.8333, 1.0, 0.4317], ["Ga", 0.6667, 0.1667, 0.4317], ["Ga", 0.8333, 0.5, 0.4317], ["Ga", 0.0, 0.8333, 0.4317], ["Ga", 1.0, 0.3333, 0.4317], ["N", 0.0, 0.5, 0.4181], ["N", 0.1667, 0.8333, 0.4181], ["N", 0.0, 0.0, 0.4181], ["N", 0.1667, 0.3333, 0.4181], ["N", 0.3333, 0.6667, 0.4181], ["N", 0.3333, 0.1667, 0.4181], ["N", 0.5, 0.5, 0.4181], ["N", 0.6667, 0.8333, 0.4181], ["N", 0.5, 0.0, 0.4181], ["N", 0.6667, 0.3333, 0.4181], ["N", 0.8333, 0.6667, 0.4181], ["N", 0.8333, 0.1667, 0.4181], ["Ga", 0.0, 0.5, 0.3764], ["Ga", 0.1667, 0.8333, 0.3764], ["Ga", 0.0, 0.0, 0.3764], ["Ga", 0.1667, 0.3333, 0.3764], ["Ga", 0.3333, 0.6667, 0.3764], ["Ga", 0.3333, 0.1667, 0.3764], ["Ga", 0.5, 0.5, 0.3764], ["Ga", 0.6667, 0.8333, 0.3764], ["Ga", 0.5, 0.0, 0.3764], ["Ga", 0.6667, 0.3333, 0.3764], ["Ga", 0.8333, 0.6667, 0.3764], ["Ga", 0.8333, 0.1667, 0.3764], ["N", 0.1667, 0.6667, 0.3627], ["N", 0.3333, 1.0, 0.3627], ["N", 0.1667, 0.1667, 0.3627], ["N", 0.3333, 0.5, 0.3627], ["N", 0.5, 0.8333, 0.3627], ["N", 0.5, 0.3333, 0.3627], ["N", 0.6667, 0.6667, 0.3627], ["N", 0.8333, 1.0, 0.3627], ["N", 0.6667, 0.1667, 0.3627], ["N", 0.8333, 0.5, 0.3627], ["N", 0.0, 0.8333, 0.3627], ["N", 1.0, 0.3333, 0.3627], ["H", 0.3333, 1.0, 0.341], ["H", 0.1667, 0.1667, 0.341], ["H", 0.3333, 0.5, 0.341], ["H", 0.5, 0.8333, 0.341], ["H", 0.6667, 0.6667, 0.341], ["H", 0.6667, 0.1667, 0.341], ["H", 0.8333, 0.5, 0.341], ["H", 0.0, 0.8333, 0.341], ["H", 1.0, 0.3333, 0.341], ["Ga", 0.9984, 0.4976, 0.0001], ["Ga", 0.1633, 0.8305, 0.0005], ["Ga", 0.996, 0.998, 0.9979], ["Ga", 0.1661, 0.3382, 0.9977], ["Ga", 0.3375, 0.6686, 0.0017], ["Ga", 0.3325, 0.1634, 0.9998], ["Ga", 0.4934, 0.4951, 0.9988], ["Ga", 0.6655, 0.8344, 0.0006], ["Ga", 0.498, 0.9985, 0.0009], ["Ga", 0.6624, 0.3294, 0.0012], ["Ga", 0.829, 0.6638, 0.9997], ["Ga", 0.833, 0.1641, 0.999], ["N", 0.1651, 0.6645, 0.0132], ["N", 0.3299, 0.9962, 0.0143], ["N", 0.1641, 0.1669, 0.0115], ["N", 0.3312, 0.4992, 0.0141], ["N", 0.5015, 0.8353, 0.015], ["N", 0.4971, 0.3302, 0.0138], ["N", 0.6634, 0.6646, 0.0127], ["N", 0.8337, 0.9992, 0.0139], ["N", 0.6667, 0.1645, 0.0133], ["N", 0.8322, 0.4991, 0.0137], ["N", 0.9962, 0.8315, 0.0127], ["N", 0.9974, 0.3317, 0.013], ["Ga", 0.1665, 0.6664, 0.0552], ["Ga", 0.3331, 0.9998, 0.0555], ["Ga", 0.166, 0.1669, 0.054], ["Ga", 0.3329, 0.4992, 0.0552], ["Ga", 0.5006, 0.8339, 0.0559], ["Ga", 0.4993, 0.3331, 0.0552], ["Ga", 0.6659, 0.6662, 0.0547], ["Ga", 0.8338, 0.0001, 0.0551], ["Ga", 0.6672, 0.1662, 0.0551], ["Ga", 0.8335, 0.5002, 0.0553], ["Ga", 0.9992, 0.8335, 0.0548], ["Ga", 1.0, 0.3328, 0.0548], ["N", 0.0, 0.5, 0.069], ["N", 0.1667, 0.8333, 0.069], ["N", 0.0, 0.0, 0.069], ["N", 0.1667, 0.3333, 0.069], ["N", 0.3333, 0.6667, 0.069], ["N", 0.3333, 0.1667, 0.069], ["N", 0.5, 0.5, 0.069], ["N", 0.6667, 0.8333, 0.069], ["N", 0.5, 0.0, 0.069], ["N", 0.6667, 0.3333, 0.069], ["N", 0.8333, 0.6667, 0.069], ["N", 0.8333, 0.1667, 0.069], ["Ga", 0.0, 0.5, 0.1106], ["Ga", 0.1667, 0.8333, 0.1106], ["Ga", 0.0, 0.0, 0.1106], ["Ga", 0.1667, 0.3333, 0.1106], ["Ga", 0.3333, 0.6667, 0.1106], ["Ga", 0.3333, 0.1667, 0.1106], ["Ga", 0.5, 0.5, 0.1106], ["Ga", 0.6667, 0.8333, 0.1106], ["Ga", 0.5, 0.0, 0.1106], ["Ga", 0.6667, 0.3333, 0.1106], ["Ga", 0.8333, 0.6667, 0.1106], ["Ga", 0.8333, 0.1667, 0.1106], ["N", 0.1667, 0.6667, 0.1243], ["N", 0.3333, 1.0, 0.1243], ["N", 0.1667, 0.1667, 0.1243], ["N", 0.3333, 0.5, 0.1243], ["N", 0.5, 0.8333, 0.1243], ["N", 0.5, 0.3333, 0.1243], ["N", 0.6667, 0.6667, 0.1243], ["N", 0.8333, 1.0, 0.1243], ["N", 0.6667, 0.1667, 0.1243], ["N", 0.8333, 0.5, 0.1243], ["N", 0.0, 0.8333, 0.1243], ["N", 1.0, 0.3333, 0.1243], ["Ga", 0.1667, 0.6667, 0.166], ["Ga", 0.3333, 1.0, 0.166], ["Ga", 0.1667, 0.1667, 0.166], ["Ga", 0.3333, 0.5, 0.166], ["Ga", 0.5, 0.8333, 0.166], ["Ga", 0.5, 0.3333, 0.166], ["Ga", 0.6667, 0.6667, 0.166], ["Ga", 0.8333, 1.0, 0.166], ["Ga", 0.6667, 0.1667, 0.166], ["Ga", 0.8333, 0.5, 0.166], ["Ga", 0.0, 0.8333, 0.166], ["Ga", 1.0, 0.3333, 0.166], ["N", 0.0, 0.5, 0.1796], ["N", 0.1667, 0.8333, 0.1796], ["N", 0.0, 0.0, 0.1796], ["N", 0.1667, 0.3333, 0.1796], ["N", 0.3333, 0.6667, 0.1796], ["N", 0.3333, 0.1667, 0.1796], ["N", 0.5, 0.5, 0.1796], ["N", 0.6667, 0.8333, 0.1796], ["N", 0.5, 0.0, 0.1796], ["N", 0.6667, 0.3333, 0.1796], ["N", 0.8333, 0.6667, 0.1796], ["N", 0.8333, 0.1667, 0.1796], ["Ga", 0.0, 0.5, 0.2213], ["Ga", 0.1667, 0.8333, 0.2213], ["Ga", 0.0, 0.0, 0.2213], ["Ga", 0.1667, 0.3333, 0.2213], ["Ga", 0.3333, 0.6667, 0.2213], ["Ga", 0.3333, 0.1667, 0.2213], ["Ga", 0.5, 0.5, 0.2213], ["Ga", 0.6667, 0.8333, 0.2213], ["Ga", 0.5, 0.0, 0.2213], ["Ga", 0.6667, 0.3333, 0.2213], ["Ga", 0.8333, 0.6667, 0.2213], ["Ga", 0.8333, 0.1667, 0.2213], ["N", 0.1667, 0.6667, 0.2349], ["N", 0.3333, 1.0, 0.2349], ["N", 0.1667, 0.1667, 0.2349], ["N", 0.3333, 0.5, 0.2349], ["N", 0.5, 0.8333, 0.2349], ["N", 0.5, 0.3333, 0.2349], ["N", 0.6667, 0.6667, 0.2349], ["N", 0.8333, 1.0, 0.2349], ["N", 0.6667, 0.1667, 0.2349], ["N", 0.8333, 0.5, 0.2349], ["N", 0.0, 0.8333, 0.2349], ["N", 1.0, 0.3333, 0.2349], ["H", 0.3333, 1.0, 0.2567], ["H", 0.1667, 0.1667, 0.2567], ["H", 0.3333, 0.5, 0.2567], ["H", 0.5, 0.8333, 0.2567], ["H", 0.6667, 0.6667, 0.2567], ["H", 0.6667, 0.1667, 0.2567], ["H", 0.8333, 0.5, 0.2567], ["H", 0.0, 0.8333, 0.2567], ["H", 1.0, 0.3333, 0.2567], ["O", 0.2007, 0.9216, 0.7782], ["O", 0.3277, 0.5316, 0.6898], ["La", 0.2911, 0.8245, 0.8681], ["La", 0.2316, 0.3426, 0.7283], ["O", 0.9716, 0.9809, 0.9581], ["O", 0.7628, 0.2311, 0.6977], ["O", 0.3514, 0.848, 0.9182], ["O", 0.7756, 0.8139, 0.9115], ["Ti", 0.6952, 0.0066, 0.6565], ["La", 0.9828, 0.8235, 0.9217], ["O", 0.3332, 0.6478, 0.6366], ["O", 0.951, 0.715, 0.7937], ["O", 0.3959, 0.2745, 0.7483], ["O", 0.4417, 0.1837, 0.7946], ["O", 0.9753, 0.9536, 0.793], ["Ti", 0.6404, 0.8439, 0.8855], ["O", 0.8232, 0.6388, 0.9592], ["O", 0.068, 0.7215, 0.7394], ["Ti", 0.6286, 0.6611, 0.7704], ["O", 0.4007, 0.1305, 0.8497], ["Ti", 0.5019, 0.8455, 0.9394], ["O", 0.2241, 0.5773, 0.859], ["Ti", 0.4021, 0.2879, 0.8677], ["O", 0.2098, 0.1967, 0.8677], ["O", 0.6637, 0.8554, 0.9614], ["O", 0.9049, 0.4073, 0.7458], ["Ti", 0.0082, 0.1722, 0.6576], ["O", 0.6847, 0.8582, 0.6373], ["O", 0.7002, 0.3541, 0.7967], ["O", 0.6529, 0.3397, 0.6372], ["O", 0.3925, 0.4366, 0.8463], ["O", 0.124, 0.8382, 0.8338], ["O", 0.8017, 0.7682, 0.753], ["Ti", 0.4823, 0.2732, 0.6635], ["O", 0.5253, 0.9975, 0.6368], ["Ti", 0.5638, 0.3537, 0.7715], ["O", 0.3603, 0.193, 0.6358], ["Ti", 0.9262, 0.0744, 0.7665], ["Ti", 0.3236, 0.4961, 0.653], ["O", 0.4411, 0.3305, 0.9039], ["Ti", 0.2174, 0.4174, 0.8616], ["O", 0.8428, 0.0276, 0.6785], ["Ti", 0.9699, 0.0911, 0.8667], ["O", 0.2343, 0.8726, 0.6382], ["O", 0.6809, 0.4743, 0.7406], ["O", 0.9948, 0.9591, 0.848], ["La", 0.2075, 0.0829, 0.8184], ["O", 0.345, 0.8305, 0.8146], ["La", 0.1979, 0.5555, 0.9305], ["O", 0.6692, 0.4113, 0.6875], ["O", 0.0948, 0.5782, 0.7921], ["O", 0.0586, 0.0132, 0.7429], ["La", 0.8985, 0.3157, 0.8107], ["O", 0.9723, 0.0876, 0.9064], ["O", 0.418, 0.3506, 0.6905], ["La", 0.214, 0.219, 0.9283], ["La", 0.5887, 0.5673, 0.9227], ["La", 0.3465, 0.0529, 0.7381], ["O", 0.6079, 0.6616, 0.8678], ["Ti", 0.174, 0.7756, 0.8022], ["O", 0.0507, 0.6772, 0.8903], ["Ti", 0.0891, 0.7227, 0.6994], ["O", 0.7857, 0.5009, 0.9084], ["O", 0.216, 0.9939, 0.9127], ["O", 0.5106, 0.8478, 0.8622], ["O", 0.6625, 0.9741, 0.9152], ["O", 0.5958, 0.3911, 0.8492], ["La", 0.8521, 0.8254, 0.6714], ["Ti", 0.7598, 0.365, 0.7194], ["Ti", 0.8232, 0.4873, 0.6553], ["O", 0.0387, 0.2657, 0.8466], ["O", 0.6175, 0.2167, 0.7397], ["Ti", 0.8212, 0.4786, 0.946], ["O", 0.4217, 0.0979, 0.6826], ["Ti", 0.9055, 0.7943, 0.8225], ["O", 0.5745, 0.9462, 0.6887], ["O", 0.8253, 0.0825, 0.7963], ["O", 0.485, 0.7081, 0.9134], ["Ti", 0.5759, 0.498, 0.7097], ["O", 0.8401, 0.1659, 0.6365], ["O", 0.6768, 0.3384, 0.9619], ["O", 0.7112, 0.7335, 0.8132], ["O", 0.8229, 0.6433, 0.8489], ["O", 0.7812, 0.984, 0.8612], ["O", 0.6486, 0.6631, 0.6934], ["O", 0.9508, 0.4725, 0.6355], ["O", 0.0596, 0.8557, 0.691], ["Ti", 0.6564, 0.0735, 0.7223], ["O", 0.554, 0.4901, 0.7933], ["Ti", 0.0679, 0.5593, 0.7541], ["O", 0.9879, 0.5006, 0.9594], ["Ti", 0.8868, 0.5507, 0.8732], ["O", 0.3641, 0.694, 0.9631], ["O", 0.4743, 0.4753, 0.9608], ["Ti", 0.3733, 0.9322, 0.6633], ["O", 0.1021, 0.2276, 0.6891], ["O", 0.7846, 0.0457, 0.7392], ["O", 0.659, 0.1413, 0.8294], ["O", 0.9326, 0.5548, 0.6898], ["O", 0.0133, 0.0281, 0.638], ["La", 0.6046, 0.911, 0.8158], ["Ti", 0.3106, 0.9709, 0.9424], ["O", 0.0587, 0.2508, 0.7675], ["Ti", 0.5698, 0.2339, 0.825], ["O", 0.8964, 0.4236, 0.8539], ["Ti", 0.8229, 0.003, 0.9383], ["O", 0.2811, 0.7969, 0.6925], ["O", 0.8321, 0.6431, 0.6382], ["O", 0.4709, 0.4841, 0.6375], ["O", 0.5524, 0.7655, 0.7729], ["O", 0.8418, 0.1422, 0.96], ["O", 0.2176, 0.4055, 0.9], ["O", 0.1561, 0.3388, 0.6362], ["O", 0.2126, 0.5572, 0.7385], ["O", 0.1675, 0.363, 0.959], ["La", 0.4439, 0.7303, 0.7205], ["O", 0.4838, 0.9494, 0.7395], ["Ti", 0.6086, 0.5648, 0.8384], ["Ti", 0.9908, 0.848, 0.7611], ["O", 0.4795, 0.9858, 0.9617], ["O", 0.4944, 0.5542, 0.7396], ["O", 0.3252, 0.1308, 0.9611], ["O", 0.1583, 0.8326, 0.9604]]}, "definitions": "The barrier for holes is the channel's valence edge less the insulator's, and that for electrons is the insulator's conduction edge less the channel's. By our own rule, the glass's valence edge passes over one filled level for every 20 anions, which in oxides usually puts it 0.2 to 0.7 eV under the highest, and with nitrogen can put it further. Its conduction edge passes over up to as many empty levels that are spread over fewer than ten atoms.", "run_times": ["r²SCAN and HSE06 on the channel's crystal (4 atoms): 11 s on 16 vCPUs (Intel Xeon).", "melt, quench and vibrations of the glass with PET-MAD, 6 runs (97 atoms): 1,391 to 2,574 s each on 4 vCPUs (AMD EPYC, Intel Xeon).", "r²SCAN relaxation of the glass in the DFT code, 6 runs (97 atoms): 139 to 538 s each on 16 vCPUs (AMD EPYC, Intel Xeon).", "levels of the glass in the DFT code, once with HSE06 and twice with dielectric-dependent PBE0, 6 runs (97 atoms): 231 to 970 s each on 16 vCPUs (AMD EPYC, Intel Xeon).", "melt and quench of the insulator on the channel with PET-MAD, 10 runs (291 atoms): 778 to 7,437 s each on 16 vCPUs (AMD EPYC, Intel Xeon).", "r²SCAN relaxation of the stack in the DFT code, 10 runs (381 atoms): 522 to 970 s each on 16 vCPUs (AMD EPYC, Intel Xeon)."]}